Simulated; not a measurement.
{"property": "XPS core-level shifts at a defect", "host": "wurtzite AlN", "formula": "AlN", "space_group": "P6_3mc", "defect": "O on a site of N next to Y on a site of Al", "symbol": "O_N–Y_Al(-1)", "charge": -1, "series": ["Core-level shifts of O in wurtzite AlN", "Core-level shifts of Y in wurtzite AlN", "Core-level shifts of the host's atoms around a guest on a site of N next to Y on a site of Al in wurtzite AlN"], "method": "Every value is calculated by DFT, and not measured, in the plane-wave PAW program VASP 6.6.1. The cell has 160 sites, on a lattice from r²SCAN in our DFT code, with one mean-value k-point, a cutoff of 410 eV and the PAW files Al_GW, N, O and Y_sv. The start is the lowest state of this charge in an earlier search of many sites, shapes and spins, in r²SCAN and HSE06. Its relaxation is in the meta-GGA r²SCAN, as a closed shell. That state's bonds, charges and core levels are used to choose at most three atoms, within 5.5 Å of the defect. On that structure, r²SCAN, the screened hybrid HSE06 and the GGA PBEsol give each one's binding energy as the difference of two total energies (ΔSCF), without and with a whole core hole. Its electron leaves the cell, the valence electrons relax, and the atoms and the other core electrons are held. The hole has no spin, and there is no spin–orbit coupling. Such an energy holds a constant of the PAW file, so only its shift is given, from a reference in the same supercell. Our own code aligns each cell with the perfect one by its far atoms' core levels, and takes out the potential of a charged defect's images, as Kumagai and Oba's point charges (Phys. Rev. B 89, 195205) in the crystal's calculated static permittivity. Bader charges are from critic2, with the smooth valence density summed in the whole density's basins, so they can differ from all-electron ones. The warm-ups start from neutral atoms' density, which in a charged cell draws a harmless warning from VASP's mixer (BRMIX).", "definitions": "A positive shift is to a higher binding energy. It's that between two peaks of one sample, with one Fermi level, in the limit of few defects. A defect that moves the Fermi level also moves all the peaks together, which isn't counted. A charged defect's own potential is counted, with no screening by free carriers or by a nearby defect of the other sign. The initial-state part is from the Kohn–Sham core level in the ground state, and the screening part is the rest, which is negative where the electrons screen the hole better than at the reference. The final state is the one that an SCF with a closed shell reached, and there are no satellites, widths or intensities. Few atoms lie beside a dilute defect, so a shift doesn't show that its peak could be seen. A small v is a vacancy.", "lab_check": "This method missed its lab check, whose mark was a mean miss of 25%. On 36 shifts of a host's atom with one or two known bonds changed, r²SCAN's mean miss was 0.63 eV, or 56% of the measured shifts' mean size (59% in HSE06 and 52% in PBEsol). Of the 34 that were measured at 0.3 eV or more, it gave 33 the right sign and 1 almost no shift, but it gave the smaller shift of Si–H in silicon the wrong sign. All are lines of O, C, Si, Ge or As, so no metal's line was checked, and none was measured at a lone defect in a bulk crystal. They are of the same bond at a surface, at an interface or in a film, where its strain, screening and charge differ. Our shift was too large in 13 of the 14 where our defect was charged (mostly O–H), and too small in 15 of the 22 where it was neutral. On 6 shifts between two forms of a guest, mostly in heavily doped or implanted samples, r²SCAN's mean miss was 2.55 eV (89%), with every sign right. Most of that miss is from two shifts in SiO₂ between forms of opposite charge, which it made about 2.5 times too large.", "known_error": "In our tests in r²SCAN, a cell about twice as large moved 35 shifts at 16 charged defects by a mean 0.02 eV (1.5% of their mean size) and at most 0.08, and 12 shifts at 6 neutral ones by a mean 0.04 eV (6%) and at most 0.15, at a deep defect in silicon. A cutoff of 600 eV with harder PAW files for the light elements moved 20 shifts by a mean 0.01 eV (0.7%). Like atoms' core levels in the perfect cells differ by up to 0.04 eV, and mostly by under 0.01, so a shift of under 0.1 eV means little. Searching 61 defects again, with three times the random moves, found a lower state at 7 of their 183 stable charges (4%).", "notes": ["In our tests on a few gas molecules, the frozen core of this PAW file for Al put two Al 2p shifts a mean 0.15 eV (12%) off all-electron ΔSCF's in PySCF."], "lines": [{"line": "O 1s", "atom": "O1", "which": "the defect's own O", "neighbours_in_r²SCAN": "3 Al at 1.76 to 1.93 Å and 1 Y at 2.18 Å", "Bader_charge_in_r²SCAN_e": -1.72, "against": "the line of O_N(+1) in the same crystal", "shift_eV": {"r²SCAN": -3.15, "HSE06": -3.11, "PBEsol": -2.92}, "agreement_between_methods": "The three methods agree on the sign. They span 0.23 eV, or 8% of their mean size.", "parts_in_r²SCAN_eV": {"initial_state": -3.25, "screening": 0.1}, "alignment_and_images_included_in_r²SCAN_eV": -0.78, "reference_sites_in_r²SCAN": [{"neighbours": "4 Al at 1.95 to 1.98 Å", "Bader_charge_e": -1.74}]}, {"line": "Y 3d", "atom": "Y2", "which": "the defect's own Y", "neighbours_in_r²SCAN": "4 N at 2.17 to 2.88 Å and 1 O at 2.18 Å", "Bader_charge_in_r²SCAN_e": 1.83, "against": "the line of Y_Al(0) in the same crystal", "shift_eV": {"r²SCAN": -1.11, "HSE06": -1.13, "PBEsol": -1.01}, "agreement_between_methods": "The three methods agree on the sign. They span 0.12 eV, or 11% of their mean size.", "parts_in_r²SCAN_eV": {"initial_state": -0.68, "screening": -0.43}, "alignment_and_images_included_in_r²SCAN_eV": -0.4, "reference_sites_in_r²SCAN": [{"neighbours": "5 N at 2.16 to 2.92 Å", "Bader_charge_e": 1.95}]}, {"line": "Al 2p", "atom": "Al3", "which": "the Al whose bonds the defect changes most, or one of several such, which is on or near a site of its own, 1.8 Å from the nearest part of the defect", "neighbours_in_r²SCAN": "1 O at 1.76 Å and 3 N at 1.86 to 1.91 Å", "Bader_charge_in_r²SCAN_e": 2.39, "against": "the line of Al in the perfect crystal", "shift_eV": {"r²SCAN": -0.28, "HSE06": -0.26, "PBEsol": -0.28}, "agreement_between_methods": "The three methods agree on the sign. They span 0.02 eV, or 7% of their mean size.", "parts_in_r²SCAN_eV": {"initial_state": -0.2, "screening": -0.08}, "alignment_and_images_included_in_r²SCAN_eV": -0.35, "reference_sites_in_r²SCAN": [{"neighbours": "4 N at 1.89 to 1.90 Å", "Bader_charge_e": 2.4}]}], "structure_in_r²SCAN": {"shape": "One O lies between the sites, with 3 Al at 1.76 to 1.93 Å and 1 Y at 2.18 Å. One Y lies on a 4-fold site of Al, with 4 N at 2.17 to 2.88 Å and 1 O at 2.18 Å. A 4-fold site of N is empty, 1.14 Å from the O and 1.70 Å from the Y. Those two atoms are 2.18 Å apart.", "largest_force_eV_per_Å": 0.02, "triplet_above_the_closed_shell_at_this_structure_and_k_point_eV": 0.96, "nearest_and_most_shifted_atoms": {"columns": "atom, x, y and z (Å from the defect's middle), Bader charge (e), and initial-state shift (eV; Al 2p, N 1s, O 1s and Y 3d) from its own site in the perfect crystal, or for one of the defect's own atoms from its reference", "rows": ["O1 -0.008 -0.817 0.595 -1.72 -3.25", "Y2 0.004 1.240 -0.118 +1.83 -0.68", "Al3 -1.630 -1.428 0.264 +2.39 -0.20", "Al4 1.619 -1.415 0.239 +2.39 -0.20", "Al5 0.002 -0.512 2.501 +2.43 -0.48", "Al6 0.022 -0.437 -2.438 +1.33 -1.18", "N7 1.782 2.395 -0.571 -2.28 -0.91", "N8 -1.773 2.396 -0.572 -2.28 -0.90", "N9 0.004 1.364 2.189 -2.30 -1.04", "N10 -1.707 -1.410 2.173 -2.38 -0.98", "N11 1.708 -1.406 2.158 -2.38 -0.98", "N12 0.002 1.458 -2.985 -2.42 -0.28", "N13 -1.561 -3.140 -0.472 -2.40 -0.24", "N14 1.568 -3.138 -0.475 -2.41 -0.24", "Al15 1.614 2.312 -2.433 +2.39 -0.48", "Al16 -1.606 2.315 -2.435 +2.39 -0.48", "Al17 3.156 -0.421 2.654 +2.40 -0.63", "N18 0.004 -0.464 4.487 -2.39 -0.63"]}, "references": {"O_N(+1)": "One O lies on a 4-fold site of N, with 4 Al at 1.95 to 1.98 Å.", "Y_Al(0)": "One Y lies on a 4-fold site of Al, with 5 N at 2.16 to 2.92 Å."}, "primitive_cell_Å": ["3.1071 0.0000 0.0000", "-1.5536 2.6908 0.0000", "0.0000 0.0000 4.9789"], "supercell_matrix": [[-4, 0, 0], [1, -2, 2], [2, 5, 0]], "nearest_image_Å": 12.4}, "run_times": ["r²SCAN relaxation in VASP, with core levels and a triplet's single point, 3 runs (160 atoms): 354 to 799 s each on 16 vCPUs (AMD EPYC).", "r²SCAN relaxation of the perfect cell in VASP, with core levels (160 atoms): 205 s on 16 vCPUs (AMD EPYC).", "r²SCAN single point in VASP, and its Bader charges in critic2, 4 runs (160 atoms): 151 to 245 s each on 16 vCPUs (AMD EPYC).", "r²SCAN single points without a core hole and with each, in VASP, from a semilocal warm-up, 5 runs (160 atoms): 252 to 734 s each on 16 vCPUs (AMD EPYC, Intel Xeon).", "HSE06 single point without a core hole, in VASP, from a semilocal warm-up, 4 runs (160 atoms): 359 to 679 s each on 16 vCPUs (AMD EPYC, Intel Xeon).", "HSE06 single point with a core hole, in VASP, from a semilocal warm-up, 7 runs (160 atoms): 383 to 713 s each on 16 vCPUs (AMD EPYC, Intel Xeon).", "PBEsol single points without a core hole and with each, in VASP, from a semilocal warm-up, 5 runs (160 atoms): 89 to 398 s each on 16 vCPUs (AMD EPYC, Intel Xeon).", "PBEsol single point without a core hole, in VASP, from a semilocal warm-up (160 atoms): 59 s on 16 vCPUs (Intel Xeon)."]}